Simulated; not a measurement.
{"formula": "Sc2Pd9Sb", "space_group": "P4/mmm", "property": "orbital make-up of the electronic states", "method": {"name": "r²SCAN, with Löwdin's projections of the states", "program": "our DFT code", "known_error": "In our tests on 61 crystals, our DFT code and VASP agreed within 0.05 eV on a centre and 1 point on a share nine times in ten, but another choice of orbitals often changes a share by 10 to 60% of itself, and typically moves a centre by 0.1 eV, or by 0.3 for an early metal's d and 0.7 for a metal's p."}, "notes": ["Our DFT code projects the states on free atoms' orbitals, made orthogonal by Löwdin's method, and our own script averages over energy, so counts and shares are approximate.", "A shell's centre is the mean energy of the middle 80% of its filled states, over all its element's atoms, and its marks are the means around their 10% and 90% points. Its count includes its share of the bonds, so a formally empty shell has one too.", "Energies are from the Fermi level, and states are counted down to −12 eV, or −17 for Sc 3d, Sb 5s and Sb 5p. A shell may have gaps between its marks, so its centre is a mean and needn't be a level. Weight in a distant band can pull a mark far out, and the centre too.", "Densities of states are of both spins, and are converged to about 5%, except beside narrow peaks and in dips. Those at the Fermi level are averaged over about 0.1 eV, so beside a steep edge they take in its tail.", "The rest of the states lies in shells that aren't named, such as most elements' outer s, or in no orbital, as between the atoms. Most metals' empty p shells aren't projected on, so their neighbours' counts and shares take in part of that weight.", "The d shell of Sc is wide enough to take in part of the neighbours' states, so its weight in the filled states and at the Fermi level can be too high.", "These states are calculated without spin–orbit coupling, which would split Sb 5p."], "structure": {"cell": {"a": 3.99, "c": 11.944}, "sites": [["Sc", "2g", 0, 0, 0.3378], ["Pd", "1c", 0.5, 0.5, 0], ["Pd", "2e", 0, 0.5, 0.5], ["Pd", "2h", 0.5, 0.5, 0.3322], ["Pd", "4i", 0, 0.5, 0.1675], ["Sb", "1a", 0, 0, 0]], "relaxed_in": "r²SCAN", "starting_structure": "a calculated one from the Alexandria database"}, "values": {"filled_shells": {"Sc 3d": {"electrons_per_atom": 1.7, "centre_eV": -2.66, "lower_mark_eV": -4.6, "upper_mark_eV": -0.6}, "Pd 4d": {"electrons_per_atom": 9.3, "centre_eV": -2.87, "lower_mark_eV": -4.6, "upper_mark_eV": -1.1}, "Sb 5s": {"electrons_per_atom": 1.6, "centre_eV": -9.9, "lower_mark_eV": -11.6, "upper_mark_eV": -1.6}, "Sb 5p": {"electrons_per_atom": 3.0, "centre_eV": -4.99, "lower_mark_eV": -6.5, "upper_mark_eV": -1.4}}, "states_at_the_fermi_level_per_eV_per_atom": 0.19, "mean_states_per_eV_per_atom_in_ranges_from_the_fermi_level": {"−1.5 to 0 eV": 0.89, "−0.3 to 0 eV": 0.39, "0 to 0.3 eV": 0.25, "0 to 1.5 eV": 0.3}, "shares_at_the_fermi_level_percent": {"Pd 4d": 40, "Sc 3d": 17, "Sb 5p": 9, "Sb 5s": 1, "the rest": 34}, "states_at_the_fermi_level_per_eV_per_atom_of_its_element": {"Sc 3d": 0.19, "Pd 4d": 0.1, "Sb 5s": 0.013, "Sb 5p": 0.21}}, "ground_state": {"method": "r²SCAN", "program": "our DFT code", "energy_above_hull_meV_per_atom": 3, "magnetic_order": "none"}, "notes_on_the_results": {"notes": ["Within 1.5 eV of the Fermi level the density of states, per eV and atom and averaged over about 0.1 eV, is highest (1.61) at the lower end of that range. Within 1.5 eV of the Fermi level it is lowest (0.19) at the Fermi level."]}, "run_times": {"this_property": ["Our DFT code, r²SCAN single point with density of states (12 atoms, 243 k-points, 1,734-point k-mesh for the density of states): 23 s on 16 vCPUs (AMD EPYC)."]}}